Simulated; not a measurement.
{"property": "XPS core-level shifts at a defect", "host": "wurtzite AlN", "formula": "AlN", "space_group": "P6_3mc", "defect": "Ge on a site of Al next to Hf on a site of Al", "symbol": "Ge_Al–Hf_Al(0)", "charge": 0, "series": ["Core-level shifts of Ge in wurtzite AlN", "Core-level shifts of Hf in wurtzite AlN", "Core-level shifts of the host's atoms around a guest on a site of Al next to Hf on a site of Al in wurtzite AlN"], "method": "Every value is calculated by DFT, and not measured, in the plane-wave PAW program VASP 6.6.1. The cell has 160 sites, on a lattice from r²SCAN in our DFT code, with one mean-value k-point, a cutoff of 410 eV, a finer grid for the density than usual and the PAW files Al_GW, Ge_d_GW, Hf_sv_GW and N. The start is the lowest state of this charge in an earlier search of many sites, shapes and spins, in r²SCAN and HSE06. Its relaxation is in the meta-GGA r²SCAN, as a closed shell. That state's bonds, charges and core levels are used to choose at most three atoms, within 5.5 Å of the defect. On that structure, r²SCAN, the screened hybrid HSE06 and the GGA PBEsol give each one's binding energy as the difference of two total energies (ΔSCF), without and with a whole core hole. Its electron leaves the cell, the valence electrons relax, and the atoms and the other core electrons are held. The hole has no spin, and there is no spin–orbit coupling. Such an energy holds a constant of the PAW file, so only its shift is given, from a reference in the same supercell. Our own code aligns each cell with the perfect one by its far atoms' core levels, and takes out the potential of a charged defect's images, as Kumagai and Oba's point charges (Phys. Rev. B 89, 195205) in the crystal's calculated static permittivity. Bader charges are from critic2, with the smooth valence density summed in the whole density's basins, so they can differ from all-electron ones. The warm-ups start from neutral atoms' density, which in a charged cell draws a harmless warning from VASP's mixer (BRMIX).", "definitions": "A positive shift is to a higher binding energy. It's that between two peaks of one sample, with one Fermi level, in the limit of few defects. A defect that moves the Fermi level also moves all the peaks together, which isn't counted. A charged defect's own potential is counted, with no screening by free carriers or by a nearby defect of the other sign. The initial-state part is from the Kohn–Sham core level in the ground state, and the screening part is the rest, which is negative where the electrons screen the hole better than at the reference. The final state is the one that an SCF with a closed shell reached, and there are no satellites, widths or intensities. Few atoms lie beside a dilute defect, so a shift doesn't show that its peak could be seen. A small v is a vacancy.", "lab_check": "This method missed its lab check, whose mark was a mean miss of 25%. On 36 shifts of a host's atom with one or two known bonds changed, r²SCAN's mean miss was 0.63 eV, or 56% of the measured shifts' mean size (59% in HSE06 and 52% in PBEsol). Of the 34 that were measured at 0.3 eV or more, it gave 33 the right sign and 1 almost no shift, but it gave the smaller shift of Si–H in silicon the wrong sign. All are lines of O, C, Si, Ge or As, so no metal's line was checked, and none was measured at a lone defect in a bulk crystal. They are of the same bond at a surface, at an interface or in a film, where its strain, screening and charge differ. Our shift was too large in 13 of the 14 where our defect was charged (mostly O–H), and too small in 15 of the 22 where it was neutral. On 6 shifts between two forms of a guest, mostly in heavily doped or implanted samples, r²SCAN's mean miss was 2.55 eV (89%), with every sign right. Most of that miss is from two shifts in SiO₂ between forms of opposite charge, which it made about 2.5 times too large.", "known_error": "In our tests in r²SCAN, a cell about twice as large moved 35 shifts at 16 charged defects by a mean 0.02 eV (1.5% of their mean size) and at most 0.08, and 12 shifts at 6 neutral ones by a mean 0.04 eV (6%) and at most 0.15, at a deep defect in silicon. A cutoff of 600 eV with harder PAW files for the light elements moved 20 shifts by a mean 0.01 eV (0.7%). Like atoms' core levels in the perfect cells differ by up to 0.04 eV, and mostly by under 0.01, so a shift of under 0.1 eV means little. Searching 61 defects again, with three times the random moves, found a lower state at 7 of their 183 stable charges (4%).", "notes": ["In our tests on a few gas molecules, this PAW file for Hf, with its frozen core, made Hf 4f shifts from the HfO₂ molecule's line about 0.3 eV (19%) larger than all-electron ΔSCF's in PySCF."], "lines": [{"line": "Ge 2p", "atom": "Ge1", "which": "the defect's own Ge", "neighbours_in_r²SCAN": "3 N at 1.97 to 1.98 Å", "Bader_charge_in_r²SCAN_e": 1.03, "against": "the line of Ge_Al(+1) in the same crystal", "shift_eV": {"r²SCAN": -1.8, "HSE06": -1.77, "PBEsol": -1.71}, "agreement_between_methods": "The three methods agree on the sign. They span 0.09 eV, or 5% of their mean size.", "parts_in_r²SCAN_eV": {"initial_state": -1.53, "screening": -0.27}, "alignment_and_images_included_in_r²SCAN_eV": -0.32, "reference_sites_in_r²SCAN": [{"neighbours": "4 N at 1.87 to 1.88 Å", "Bader_charge_e": 2.03}]}, {"line": "Hf 4f", "atom": "Hf2", "which": "the defect's own Hf", "neighbours_in_r²SCAN": "4 N at 2.00 to 2.11 Å", "Bader_charge_in_r²SCAN_e": 2.22, "against": "the line of Hf_Al(+1) in the same crystal", "shift_eV": {"r²SCAN": -0.98, "HSE06": -1.0, "PBEsol": -0.92}, "agreement_between_methods": "The three methods agree on the sign. They span 0.08 eV, or 8% of their mean size.", "parts_in_r²SCAN_eV": {"initial_state": -0.83, "screening": -0.15}, "alignment_and_images_included_in_r²SCAN_eV": -0.4, "reference_sites_in_r²SCAN": [{"neighbours": "5 N at 2.02 to 2.92 Å", "Bader_charge_e": 2.25}]}, {"line": "N 1s", "atom": "N6", "which": "the N whose bonds the defect changes most, or one of several such, which is on or near a site of its own, 2.0 Å from the nearest part of the defect", "neighbours_in_r²SCAN": "3 Al at 1.80 to 2.00 Å and 1 Hf at 2.00 Å", "Bader_charge_in_r²SCAN_e": -2.17, "against": "the line of N in the perfect crystal", "shift_eV": {"r²SCAN": -1.44, "HSE06": -1.45, "PBEsol": -1.33}, "agreement_between_methods": "The three methods agree on the sign. They span 0.12 eV, or 9% of their mean size.", "parts_in_r²SCAN_eV": {"initial_state": -1.2, "screening": -0.24}, "alignment_and_images_included_in_r²SCAN_eV": 0.09, "reference_sites_in_r²SCAN": [{"neighbours": "4 Al at 1.89 to 1.90 Å", "Bader_charge_e": -2.41}]}], "structure_in_r²SCAN": {"shape": "One Ge lies on a 4-fold site of Al, with 3 N at 1.97 to 1.98 Å. One Hf lies on a 4-fold site of Al, with 4 N at 2.00 to 2.11 Å. Those two atoms are 2.78 Å apart. Of the host's other atoms, these have drawn together: Al–N from 3.08 to 2.00 Å.", "largest_force_eV_per_Å": 0.02, "triplet_above_the_closed_shell_at_this_structure_and_k_point_eV": 1.91, "nearest_and_most_shifted_atoms": {"columns": "atom, x, y and z (Å from the defect's middle), Bader charge (e), and initial-state shift (eV; Al 2p, Ge 2p, Hf 4f and N 1s) from its own site in the perfect crystal, or for one of the defect's own atoms from its reference", "rows": ["Ge1 0.655 0.379 -1.166 +1.03 -1.53", "Hf2 -0.655 -0.379 1.166 +2.22 -0.83", "N3 2.307 -0.441 -1.847 -2.17 +0.59", "N4 0.776 2.221 -1.844 -2.17 +0.59", "N5 -0.912 -0.525 -1.964 -2.20 +0.23", "N6 1.032 0.598 1.595 -2.17 -1.20", "N7 -2.414 0.535 0.620 -2.22 +0.32", "N8 -0.744 -2.362 0.619 -2.23 +0.32", "N9 -0.818 -0.473 3.270 -2.23 -0.09", "Al10 0.859 0.496 3.589 +2.44 -0.05", "Al11 -0.790 -2.296 -1.292 +2.41 +0.18", "Al12 -2.389 0.461 -1.292 +2.41 +0.18", "Al13 -0.766 3.123 -1.192 +2.41 +0.17", "Al14 2.319 -2.228 -1.201 +2.41 +0.21", "Al15 -0.805 -0.465 -3.816 +2.42 -0.12", "Al16 2.482 -0.462 1.462 +2.41 -0.27", "N17 2.492 -0.531 3.350 -2.40 -0.59", "N18 0.781 2.425 3.352 -2.40 -0.59", "N19 0.795 0.457 5.610 -2.40 -0.28"]}, "references": {"Ge_Al(+1)": "One Ge lies on a 4-fold site of Al, with 4 N at 1.87 to 1.88 Å.", "Hf_Al(+1)": "One Hf lies on a 4-fold site of Al, with 5 N at 2.02 to 2.92 Å."}, "primitive_cell_Å": ["3.1071 0.0000 0.0000", "-1.5536 2.6908 0.0000", "0.0000 0.0000 4.9789"], "supercell_matrix": [[-4, 0, 0], [1, -2, 2], [2, 5, 0]], "nearest_image_Å": 12.4}, "run_times": ["r²SCAN relaxation in VASP, with core levels and a triplet's single point, 3 runs (160 atoms): 377 to 597 s each on 16 vCPUs (AMD EPYC, Intel Xeon).", "r²SCAN relaxation of the perfect cell in VASP, with core levels (160 atoms): 212 s on 16 vCPUs (AMD EPYC).", "r²SCAN single point in VASP, and its Bader charges in critic2, 4 runs (160 atoms): 374 to 461 s each on 16 vCPUs (AMD EPYC, Intel Xeon).", "r²SCAN single points without a core hole and with each, in VASP, from a semilocal warm-up, 4 runs (160 atoms): 349 to 718 s each on 16 vCPUs (AMD EPYC, Intel Xeon).", "HSE06 single point without a core hole, in VASP, from a semilocal warm-up, 4 runs (160 atoms): 420 to 840 s each on 16 vCPUs (AMD EPYC, Intel Xeon).", "HSE06 single point with a core hole, in VASP, from a semilocal warm-up, 6 runs (160 atoms): 332 to 755 s each on 16 vCPUs (AMD EPYC, Intel Xeon).", "PBEsol single points without a core hole and with each, in VASP, from a semilocal warm-up, 4 runs (160 atoms): 110 to 772 s each on 16 vCPUs (AMD EPYC, Intel Xeon).", "PBEsol single point without a core hole, in VASP, from a semilocal warm-up (160 atoms): 184 s on 16 vCPUs (AMD EPYC)."]}